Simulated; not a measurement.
{"material": "amorphous Co₉₀Hf₁₀", "nominal_atomic_percent": {"Co": 90.0, "Hf": 10.0}, "how_its_cells_were_made": "The learned potential PET-OMat-S 1.0 cooled 4 melts of about 100 atoms (starting temperature 1700 to 1900 K) at 14 to 120 K/ps, with its pressure corrected to DFT's, to 45% of their starting temperature, and then to 300 K in a few ps. VASP, in r²SCAN at one k-point, with collinear spin from a ferromagnetic start, then relaxed each glass's atoms and volume at 0 K. So fast a quench leaves more disorder than a real glass has, and the composition may really crystallise or unmix.", "cell": "Number 1 of 4. One cell's values scatter about the glass's.", "atoms_in_the_cell": {"Co": 90, "Hf": 10}, "structure": {"method": "A learned potential's quench, relaxed in r²SCAN by VASP.", "cubic_cell_side_angstrom": 10.592, "positions_angstrom": {"Co": [[0.78, 10.26, 10.4], [7.17, 5.72, 5.11], [7.01, 9.7, 2.05], [0.45, 1.55, 1.01], [10.52, 3.04, 2.77], [0.83, 6.61, 5.77], [5.18, 10.24, 10.46], [7.62, 2.6, 5.45], [5.15, 2.01, 9.86], [9.15, 7.61, 8.42], [2.4, 2.13, 2.01], [0.64, 6.09, 8.21], [7.85, 6.19, 2.66], [0.46, 1.88, 9.13], [5.6, 7.63, 6.32], [6.88, 7.16, 9.54], [3.92, 3.56, 0.9], [3.4, 4.29, 5.47], [6.24, 7.53, 3.57], [9.73, 3.75, 5.5], [0.2, 8.17, 1.39], [3.38, 9.11, 7.13], [6.31, 3.14, 1.18], [2.36, 8.09, 0.51], [6.87, 9.23, 4.86], [1.61, 0.12, 7.99], [4.72, 9.3, 2.07], [0.01, 10.49, 5.67], [7.84, 4.2, 7.17], [2.6, 6.68, 4.2], [1.17, 4.46, 6.42], [7.34, 8.91, 7.46], [8.87, 7.25, 0.36], [0.31, 1.91, 6.71], [8.81, 8.2, 2.82], [9.51, 1.65, 4.5], [1.47, 4.15, 1.38], [4.59, 7.88, 10.51], [8.78, 1.38, 2.1], [8.69, 10.27, 3.77], [6.89, 0.47, 8.62], [8.72, 2.06, 7.74], [10.23, 3.84, 8.11], [7.99, 0.37, 6.15], [2.39, 0.31, 5.81], [5.7, 5.06, 2.61], [0.95, 8.39, 7.27], [4.25, 4.05, 9.23], [3.24, 4.75, 2.93], [2.55, 7.44, 8.79], [2.98, 9.66, 9.51], [7.02, 0.99, 0.59], [9.41, 5.88, 4.37], [7.26, 6.48, 7.37], [0.42, 8.21, 9.58], [5.61, 10.37, 6.48], [9.24, 9.87, 0.99], [2.93, 5.75, 10.52], [5.74, 3.76, 4.87], [7.4, 2.88, 9.53], [1.75, 6.36, 1.97], [6.52, 7.52, 1.25], [1.56, 8.8, 5.08], [4.78, 6.08, 4.58], [4.21, 0.57, 8.21], [4.73, 6.53, 8.59], [9.05, 1.12, 10.09], [6.41, 4.84, 8.97], [5.26, 8.91, 8.51], [3.23, 6.9, 6.41], [7.48, 9.32, 10.1], [9.44, 5.79, 6.74], [0.43, 6.06, 10.53], [2.78, 10.42, 1.2], [0.38, 7.44, 3.56], [4.28, 1.61, 5.43], [8.8, 5.42, 9.16], [0.95, 5.0, 3.88], [5.21, 5.57, 0.34], [4.43, 2.83, 3.27], [4.15, 6.94, 2.2], [1.56, 3.98, 9.6], [2.75, 1.55, 10.1], [7.51, 5.18, 0.61], [2.83, 5.22, 7.91], [4.7, 1.23, 1.53], [9.99, 5.6, 2.01], [5.23, 5.14, 6.81], [2.4, 8.61, 2.76], [3.31, 0.47, 3.46]], "Hf": [[9.16, 8.2, 5.59], [8.03, 3.72, 3.17], [9.61, 10.16, 8.18], [9.56, 3.57, 0.3], [2.69, 2.57, 7.52], [6.31, 1.02, 3.73], [4.2, 8.97, 4.63], [0.6, 10.46, 3.02], [5.85, 2.52, 7.33], [1.73, 2.54, 4.52]]}}, "density": {"method": "The volume that VASP's r²SCAN gave after the learned potential's quench.", "known_error": "Against 31 measured amorphous metals it was 3% high on average, and its root-mean-square error in a change was 9%.", "g_per_cm3": 9.91}}